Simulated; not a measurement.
{"formula": "LiSrBi", "space_group": "Pnma", "property": "electronic permittivity and Born charges", "method": {"name": "HSE06 perturbation theory, with the ions held, on the structure from r²SCAN+rVV10", "program": "dft", "known_error": "In our tests of HSE06 on 19 crystals without moments, the electronic permittivity was typically 2% from the measured one, and at worst 35% too low."}, "notes": ["The indices and the reflectance, at normal incidence, hold well below the gap and above the vibrations, and the polarisability is by Clausius and Mossotti's relation. A single permittivity is a mean over directions, and the single index and the reflectance follow from the mean electronic permittivity. The principal indices are listed lowest first, and the birefringence is their spread.", "Tensors have x along a and y in the plane of a and b, and a Born tensor is that of the atom at its site's listed position, with a row for each direction of the field.", "The structure's stability wasn't tested in HSE06.", "The remaining notes are on the crystal's structure and ground state.", "The ground state's two gaps alone don't show whether spin–orbit coupling has inverted the bands.", "Without spin–orbit coupling, the gap in r²SCAN+rVV10 of a compound of Pb, Bi or Po can be far wider than the real one, as it is in PbTe and Bi₂Te₃.", "With spin–orbit coupling a gap in r²SCAN+rVV10 is usually too narrow, unless the bands are inverted, so it needn't be nearer the real one than the gap without."], "caution": "Some of these results are doubtful; see the notes after them.", "structure": {"cell": {"a": 8.148, "b": 4.894, "c": 8.594}, "sites": [["Li", "4c", 0.1589, 0.25, 0.0753], ["Sr", "4c", 0.0038, 0.25, 0.7077], ["Bi", "4c", 0.276, 0.25, 0.4062]], "relaxed_in": "r²SCAN+rVV10", "starting_structure": "a calculated one from the Materials Project"}, "values": {"electronic_permittivity": 10.1, "refractive_index": 3.17, "principal_refractive_indices": [3.144, 3.157, 3.219], "birefringence": 0.075, "reflectance_below_the_gap": 0.271, "electronic_polarisability_Å3_per_formula_unit": 15.4, "electronic_permittivity_tensor": [[10.4, 0, 0], [0, 9.88, 0], [0, 0, 9.97]], "born_charges_e": [{"site": "Li", "mean": 0.87, "tensor": [[0.86, 0, 0.12], [0, 0.87, 0], [0.06, 0, 0.88]]}, {"site": "Sr", "mean": 2.29, "tensor": [[2.31, 0, 0.02], [0, 2.31, 0], [0.06, 0, 2.25]]}, {"site": "Bi", "mean": -3.16, "tensor": [[-3.17, 0, 0.05], [0, -3.18, 0], [-0.13, 0, -3.13]]}]}, "ground_state": {"method": "r²SCAN+rVV10", "program": "dft", "energy_above_hull_meV_per_atom": 0, "magnetic_order": "none"}, "notes_on_the_results": {"notes": ["Where the gap without exact exchange is narrow or closed, as it is here, HSE06's electronic permittivity can be far off.", "Spin–orbit coupling more than halves the gap in r²SCAN+rVV10, so these values, which leave it out, may be far off.", "The remaining notes are on the crystal's structure and ground state.", "Only estimates put some other structures of this formula higher, so one may still be lower. They rest partly on a stored DFT result in the DFT code's r²SCAN, shifted by a fit to the scale of the DFT code's r²SCAN+rVV10, and partly on a structure that a learned potential relaxed, and DFT didn't."]}, "run_times": {"this_property": ["HSE06 single point (12 atoms, 24 k-points): 20 s on 16 vCPUs (AMD EPYC).", "HSE06 DFPT permittivity and Born charges with their ground state (12 atoms, 24 k-points, 768-point non-uniform k-mesh for the field's response in a reduced basis, 12-point k-mesh for the exact exchange in that response): 29 min on 32 vCPUs (Intel Xeon).", "Together these used 16 vCPU-hours."]}}